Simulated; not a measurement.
{"formula": "Sr3CuAu3", "space_group": "C2/m", "property": "relaxed structure and formation energy", "method": {"name": "r²SCAN", "program": "dft", "known_error": "On alloys and other crystals with few anions or none in our tests, it missed measured formation enthalpies by 0.05 eV per atom and volumes by 1.5% on average. Its competing phases and elements may have used any of our builds. Put on one zero, their energies agreed within 0.13 meV per atom in nine of ten, but about one magnetic run in fifty ended in another state."}, "notes": ["A learned potential took the relaxation's first steps, and DFT finished it. No distortion of lower symmetry was looked for, except any that an order of spins or orbitals brings, so the crystal may be unstable against one.", "The values with spin–orbit coupling rest on a further run, with no atom moved. All the others leave it out.", "The hull is built from a list of measured and predicted phases of these elements, in the same method. Most of those were relaxed by a learned potential and then loosely by DFT, which in a few left the potential's cell as it was.", "In our tests the cohesive energies of 22 transition metals missed by 0.4 eV per atom on average, and a compound carries its elements' errors in proportion.", "The states at the Fermi level are averaged over about 0.1 eV.", "A label such as Sr1 counts that element's sites, in the structure's order.", "The formation energy is relative to fcc Sr (ferromagnetic in r²SCAN, unlike the real metal; the moments lower that metal by about 8 meV per Sr atom), fcc Cu and fcc Au.", "Our list of phases has no other structure of this formula, so none was compared."], "structure": {"cell": {"a": 11.455, "b": 4.388, "c": 16.068, "beta": 109.97}, "sites": [["Sr", "4i", 0.0309, 0, 0.2694], ["Sr", "4i", 0.1752, 0, 0.5793], ["Sr", "4i", 0.3302, 0, 0.9014], ["Cu", "4i", 0.3864, 0, 0.1241], ["Au", "4i", 0.0665, 0, 0.9404], ["Au", "4i", 0.3158, 0, 0.2621], ["Au", "4i", 0.4591, 0, 0.5774]], "relaxed_in": "r²SCAN", "before_relaxation": {"source": "a calculated one from the Alexandria database", "space_group": "C2/m", "cell": {"a": 11.556, "b": 4.423, "c": 16.284, "beta": 110.04}, "sites": [["Sr", "4i", 0.0276, 0, 0.2689], ["Sr", "4i", 0.1757, 0, 0.5789], ["Sr", "4i", 0.3327, 0, 0.9012], ["Cu", "4i", 0.3822, 0, 0.1238], ["Au", "4i", 0.068, 0, 0.9411], ["Au", "4i", 0.3118, 0, 0.2628], ["Au", "4i", 0.4589, 0, 0.5778]]}}, "values": {"formation_energy_eV_per_atom": -0.664, "energy_above_hull_meV_per_atom": 40, "cohesive_energy_eV_per_atom": 3.46, "band_gap_eV": 0.0, "states_at_fermi_level_per_eV_per_atom": 0.52, "unenhanced_sommerfeld_coefficient_mJ_per_K2_per_mol_of_atoms": 1.23, "density_g_per_cm3": 8.03, "volume_Å3_per_atom": 27.11, "magnetic_order": "none", "formation_energy_with_spin_orbit_eV_per_atom": -0.665, "band_gap_with_spin_orbit_eV": 0.0, "states_at_fermi_level_with_spin_orbit_per_eV_per_atom": 0.56, "dimensions_of_bonding": 3, "is_polar": false, "nearest_neighbours_Å": {"Cu–Au": 2.56, "Au–Au": 2.82, "Sr–Au": 3.17, "Sr–Cu": 3.22}, "neighbours": {"Sr1": "6 Au (1 at 3.17, 4 at 3.27 and 1 at 3.31 Å), 2 Cu at 3.22 Å and 6 Sr at 3.92 to 4.23 Å", "Sr2": "7 Au (1 at 3.26, 4 at 3.30 and 2 at 3.34 Å) and 6 Sr at 3.92 to 4.15 Å", "Sr3": "4 Cu (2 at 3.23 and 2 at 3.41 Å) and 7 Au at 3.26 to 3.39 Å", "Cu": "3 Au (2 at 2.56 and 1 at 2.61 Å) and 6 Sr (2 at 3.22, 2 at 3.23 and 2 at 3.41 Å)", "Au1": "2 Cu at 2.56 Å (118° apart), 1 Au at 2.82 Å and 6 Sr at 3.17 to 3.37 Å", "Au2": "1 Cu at 2.61 Å, 1 Au at 2.96 Å and 7 Sr at 3.27 to 3.39 Å", "Au3": "2 Au at 2.94 and 2.96 Å (108° apart) and 7 Sr (1 at 3.26, 2 at 3.27 and 4 at 3.30 Å)"}, "lowest_mixture_of_other_formulas": [{"formula": "SrAu", "space_group": "P2_1/m", "share_of_atoms": 0.857, "formation_energy_eV_per_atom": -0.822, "structure_is_from": "the Materials Project"}, {"formula": "Cu", "share_of_atoms": 0.143}], "energy_above_that_mixture_meV_per_atom": 40}, "notes_on_the_results": {"notes": ["No lower state came from starting with parallel spins."]}, "run_times": {"relaxation_and_ground_state": ["The learned potential PET-MAD, first guess at the structure, which DFT may not use (14 atoms): 12 s on 4 vCPUs (Intel Xeon).", "r²SCAN single point (14 atoms, 36 k-points, spin-polarised): 28 s on 4 vCPUs (AMD EPYC).", "r²SCAN single point, 4 runs (14 atoms): from 8 s (108 k-points, light settings) to 16 s (225 k-points) on 16 vCPUs (AMD EPYC), summing to 48 s.", "r²SCAN relaxation (14 atoms, 120 k-points, 4 steps): 19 s on 16 vCPUs (AMD EPYC).", "r²SCAN single point with band energies (14 atoms, 120 k-points, bands at 183 k-points): 28 s on 16 vCPUs (AMD EPYC).", "r²SCAN single point with density of states (14 atoms, 64 k-points, 512-point k-mesh for the density of states): 27 s on 16 vCPUs (AMD EPYC).", "r²SCAN+SOC single point with density of states (14 atoms, 64 k-points, 512-point k-mesh for the density of states): 68 s on 16 vCPUs (AMD EPYC).", "Together these used 53 vCPU-minutes."]}}